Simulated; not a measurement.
{"formula": "Y2FeAuC", "space_group": "P4/mmm", "property": "electric field gradients and quadrupole couplings", "method": {"name": "r²SCAN", "program": "dft", "known_error": "These runs use the DFT code's usual PAW data, as the ground state did."}, "notes": ["The gradients are for atoms at rest. Vzz is the tensor's principal value of largest size. A coupling is the size of eQVzz/h, for the isotope's tabulated quadrupole moment Q (Stone, IAEA, INDC(NDS)-0833, 2021).", "Spin–orbit coupling is left out, which can move the gradients at and beside Au. In our tests it moved some heavy elements' by next to nothing, and Bi's in Bi₂Se₃ by over half.", "The gradients are those of the magnetic state, whose order, uneven filling of the orbitals or slight distortion can give a site a gradient or an asymmetry that the structure's symmetry forbids. Where it makes a site's atoms differ, the largest is given. An NQR line leaves out the hyperfine field of that order, which would split it.", "The remaining notes are on the crystal's structure and ground state.", "r²SCAN can give a metal moments that are too large, or that the real one lacks, and can choose the wrong order."], "caution": "Some of these results are doubtful; see the notes after them.", "structure": {"cell": {"a": 4.981, "c": 3.738}, "sites": [["Y", "2e", 0, 0.5, 0.5], ["Fe", "1a", 0, 0, 0], ["Au", "1c", 0.5, 0.5, 0], ["C", "1b", 0, 0, 0.5]], "relaxed_in": "r²SCAN", "starting_structure": "a calculated one from the Alexandria database"}, "values": {"sites": {"Y": {"Vzz_1e21_V_per_m2": -16.0, "asymmetry": 0.15}, "Fe": {"Vzz_1e21_V_per_m2": -13.2, "asymmetry": 0.0}, "Au": {"Vzz_1e21_V_per_m2": 2.11, "asymmetry": 0.0, "Vzz_axis": "along c", "isotope": "197Au", "quadrupole_coupling_size_MHz": 27.9, "highest_NQR_line_MHz": 14.0}, "C": {"Vzz_1e21_V_per_m2": -2.0, "asymmetry": 0.0}}}, "ground_state": {"method": "r²SCAN", "program": "dft", "energy_above_hull_meV_per_atom": 0, "magnetic_order": "antiferromagnetic"}, "notes_on_the_results": {"notes": ["By Löwdin's projections in the DFT code, Au's d orbitals hold 9.61 electrons, and dxy + dx²−y² − (dxz + dyz)/2 − dz² is +0.01, with z along the axis of Vzz. These counts move charge from anions to cations, so they compare only between sites with like neighbours, and to about 0.03 electron. A positive imbalance makes Vzz more positive, but uneven p orbitals, which aren't counted, often outweigh it.", "The gradient at Au is less sure than the known error says. Those of linear gold(I) were 11 to 38% too small, and those of square-planar gold(III) up to 1.9 mm/s off, most of all where the measured one is near zero.", "At Y, Fe and C, a coarser mesh of k-points may change the gradient by up to a quarter, or by 0.04 × 10²¹ V/m² where it is small."]}, "run_times": {"this_property": ["r²SCAN single point with electric field gradients (10 atoms, 2,268 k-points, spin-polarised): 1.8 min on 16 vCPUs (Intel Xeon).", "r²SCAN single point with electric field gradients on a coarser k-mesh as a check (10 atoms, 972 k-points, spin-polarised): 4.9 min on 4 vCPUs (Intel Xeon).", "r²SCAN single point (10 atoms, 490 k-points, spin-polarised): 21 s on 16 vCPUs (AMD EPYC).", "Together these used 55 vCPU-minutes."]}}